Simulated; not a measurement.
{"material": "amorphous SiO₂/largely crystalline HfO₂ with an oxide layer of 75% Te and 25% Ga", "family": "dipole layers between amorphous silica and largely crystalline hafnia", "design": {"dopant": "Ga", "codopant": "Te", "share": 75}, "added_cations_1e14_per_cm2": {"Ga": 1.81, "Te": 5.44}, "method": "Learned potentials made this structure. NEP89 quenched the two films, and PET-MAD relaxed them, and then, with every mass set to 25 u, melted the middle of the stack at 5000 K, held it at 3200 K for 4.5 ps, cooled it to 1400 K in 9 ps and then to 100 K, and relaxed it. r²SCAN at 500 eV (PAW, Γ point, dipole correction) then relaxed it for up to 12 steps, towards 0.12 eV/Å. Atoms tagged 0 stayed where the potentials put them, and those tagged 2 moved as one body. The undoped stacks' and crystalline oxides' values were calculated beforehand in the DFT code, with the same PAW files. A threshold shift is the vacuum step of a blank, which is the same stack with a layer of HfO₂, less this stack's.", "check_against_measurements": "This method missed its check: for six elements, differences between mean shifts were 0.32 V off, where 0.25 was allowed and predicting no change gives 0.44. That supports a large change's direction, and not its size. The other quantities are unchecked. No measured shift was compared for Ga. No measured shift was compared for Te.", "limits": "There is no silicon channel, gate metal or fixed charge, and the layer was put at the interface by hand. The potentials have no explicit long-range electrostatics. PET-MAD's energies favour large dipoles more than r²SCAN's do, so it probably exaggerates differences between layers. The slab's free faces can set its gap. The melt's height is fixed by an assumed volume for each oxide, which the added thickness mostly repeats.", "note": "This is one small glass. Its step scatters from glass to glass by 0.6 to 1.2 V, depending on the layer, so only the mean of many is a prediction. A state's shares are as the DFT code divides it among the atoms, and another division would give other shares.", "zero_of_the_shifts": "The blank only adds HfO₂ to HfO₂, which should shift nothing, yet its vacuum step lies 0.26 ± 0.05 V from that of the stack with no layer, for an unknown cause. So the zero of these shifts is unsure by about that much, and those from the blank were mostly more negative than the measured ones.", "threshold_shift_of_all_cells_V": {"mean": -0.64, "standard_error": 0.068, "cells": 127, "mean_from_the_stack_with_no_layer": -0.374}, "r2SCAN": {"vacuum_step_hafnia_less_silica_eV": -1.985, "slab_gap_eV": 2.655, "highest_filled_state_shares": {"Si": 0.01, "O": 0.73, "Hf": 0.01, "Te": 0.24, "Ga": 0.01}, "lowest_empty_state_shares": {"Si": 0.0, "O": 0.43, "Hf": 0.05, "Te": 0.51, "Ga": 0.01}, "threshold_shift_V": 1.133, "largest_force_left_eV_per_angstrom": 0.059, "dopants": {"Ga": {"effective_coordination_number": 4.28, "oxygen_bond_angstrom": 1.871, "share_of_its_oxygens_on_Si": 0.25, "share_of_its_oxygens_on_Hf": 0.5}, "Te": {"effective_coordination_number": 3.1, "oxygen_bond_angstrom": 1.921, "share_of_its_oxygens_on_Si": 0.37, "share_of_its_oxygens_on_Hf": 0.37}}, "Si_O_Si_bridges": 44, "oxygens_on_one_Si": 8, "O_O_bonds": 0}, "structure_from_the_learned_potentials": {"cell_angstrom": [10.5, 10.5, 30.0], "elements": "Si O Si O O O O O O Si O O O O Si Si O Si O Si O O O O Si O Si Si O O Si O O Si Si Si O O O Si O Si O O O Si Si Si Si O O O O O O O O O O O Si Si O O Si O O Si O O O O O O O Hf Hf O O Hf O O O Hf O O Hf O Hf O O Hf O Hf O O Hf Hf O O Hf O O Hf O O O O Hf Hf Hf O O O O O Hf O Hf O O O O O O O O Hf Hf O O O Hf Hf Hf O O O O O O Hf Hf O O O Te Te Te Te O Ga O O O Ga O Te O O O O O O O O Te", "tags": "00010100001101010001111001111001111101100101001000011001000111011110001111212111112121212121211111221211212122221112212222211211122122121222122211111111111111111111111", "positions_angstrom": [[9.522, 5.212, 6.605], [1.116, 10.161, 7.815], [8.882, 2.516, 6.598], [2.468, 7.603, 12.675], [2.77, 6.05, 5.772], [4.921, 1.427, 13.83], [8.828, 3.955, 5.821], [6.67, 3.954, 9.171], [2.35, 8.626, 5.89], [1.227, 9.735, 6.225], [8.983, 9.198, 10.637], [7.733, 7.524, 14.452], [7.623, 1.512, 6.331], [4.652, 8.221, 10.315], [9.323, 7.994, 6.544], [2.614, 5.014, 9.276], [2.025, 3.406, 5.51], [4.542, 7.228, 9.055], [2.175, 1.933, 7.56], [3.075, 2.445, 10.518], [8.63, 1.228, 10.655], [0.443, 1.454, 9.642], [3.046, 1.995, 12.079], [5.944, 7.46, 8.236], [6.15, 8.318, 6.856], [4.381, 10.223, 11.868], [9.591, 9.426, 12.141], [0.157, 7.13, 9.364], [2.871, 0.975, 9.778], [8.635, 5.38, 7.972], [1.447, 2.0, 6.103], [6.542, 10.028, 10.388], [6.292, 2.213, 11.218], [7.163, 8.868, 13.782], [9.53, 5.44, 11.339], [10.19, 1.475, 11.071], [1.71, 0.561, 5.382], [4.377, 3.055, 9.829], [6.193, 8.463, 12.51], [3.375, 7.465, 6.34], [9.518, 6.581, 5.762], [3.75, 0.787, 12.886], [7.717, 8.217, 6.437], [3.95, 5.855, 9.743], [3.365, 7.484, 7.966], [2.111, 4.739, 6.486], [1.033, 7.354, 11.95], [8.258, 4.146, 8.947], [6.875, 0.624, 7.497], [3.033, 4.495, 7.781], [9.944, 7.774, 8.05], [6.38, 9.767, 14.83], [0.001, 2.702, 12.101], [5.924, 9.937, 6.949], [8.842, 2.826, 8.196], [9.388, 6.636, 10.256], [4.935, 7.755, 5.885], [0.576, 4.932, 6.984], [10.242, 9.147, 5.856], [1.036, 8.025, 10.448], [8.06, 10.354, 9.974], [5.894, 2.628, 9.699], [5.98, 1.523, 8.489], [1.263, 5.941, 9.155], [5.475, 9.213, 11.269], [9.06, 4.192, 10.384], [8.397, 9.773, 13.169], [1.67, 0.915, 8.713], [10.326, 1.927, 6.226], [8.086, 10.448, 8.342], [2.132, 3.754, 10.228], [0.554, 5.775, 11.945], [3.418, 9.116, 19.289], [0.114, 0.176, 11.996], [1.406, 4.655, 24.613], [1.293, 4.972, 19.064], [8.411, 6.1, 23.083], [1.774, 8.161, 15.399], [8.594, 8.805, 20.398], [1.487, 10.311, 19.284], [2.729, 10.395, 13.835], [3.397, 3.622, 18.676], [6.654, 2.264, 22.607], [10.14, 2.414, 20.447], [1.4, 2.211, 24.55], [6.947, 4.928, 14.665], [3.155, 3.507, 24.189], [3.123, 6.153, 19.059], [6.656, 3.514, 24.194], [0.312, 8.597, 18.572], [4.909, 9.905, 24.61], [3.176, 2.445, 20.494], [10.153, 7.507, 22.592], [3.008, 7.57, 20.482], [1.474, 1.108, 20.966], [1.334, 8.838, 20.752], [8.435, 4.922, 18.994], [4.835, 0.064, 18.857], [6.659, 10.234, 22.796], [8.412, 9.912, 24.608], [8.174, 10.414, 19.245], [3.159, 4.978, 22.798], [1.818, 4.778, 17.021], [6.842, 7.595, 20.484], [10.156, 10.233, 22.786], [4.853, 3.773, 20.739], [3.154, 2.257, 22.602], [8.391, 3.576, 20.598], [4.909, 0.848, 23.088], [10.159, 8.761, 24.176], [1.407, 0.845, 23.075], [10.148, 2.261, 22.596], [6.4, 2.479, 15.649], [4.886, 1.13, 20.859], [8.46, 6.316, 20.92], [8.407, 2.219, 24.559], [4.909, 6.096, 23.086], [6.551, 3.814, 18.833], [3.161, 8.759, 24.18], [6.669, 7.512, 22.601], [3.163, 7.505, 22.597], [3.161, 10.23, 22.789], [4.903, 4.657, 24.618], [6.29, 9.216, 19.447], [3.03, 1.13, 18.952], [1.409, 7.464, 24.545], [8.273, 1.11, 20.966], [10.214, 7.582, 20.421], [6.615, 2.528, 20.46], [8.419, 7.468, 24.558], [6.658, 4.985, 22.804], [10.168, 3.66, 18.815], [8.407, 0.852, 23.081], [1.408, 6.091, 23.079], [4.975, 5.129, 19.214], [4.902, 2.214, 24.563], [1.472, 3.601, 20.552], [4.914, 7.465, 24.556], [8.408, 4.662, 24.614], [10.158, 4.978, 22.794], [4.928, 6.653, 20.875], [6.664, 8.762, 24.186], [10.155, 3.508, 24.186], [1.41, 9.905, 24.6], [10.106, 0.768, 19.269], [9.431, 3.735, 14.493], [10.368, 9.156, 16.778], [0.195, 2.422, 14.095], [3.259, 3.652, 16.712], [8.635, 5.731, 14.534], [1.114, 0.005, 17.136], [5.748, 0.798, 15.541], [1.801, 3.159, 14.558], [6.65, 1.202, 18.893], [10.372, 8.158, 12.764], [6.649, 4.117, 16.386], [8.705, 9.898, 17.362], [6.248, 3.028, 13.084], [6.688, 6.313, 18.987], [4.777, 0.238, 16.936], [4.901, 4.165, 12.861], [10.143, 6.169, 18.938], [8.493, 5.517, 12.58], [4.866, 4.791, 16.943], [8.165, 4.893, 17.02], [1.367, 6.278, 20.899], [3.124, 8.512, 14.262]]}, "structure_after_r2SCAN": {"cell_angstrom": [10.5, 10.5, 30.0], "elements": "Si O Si O O O O O O Si O O O O Si Si O Si O Si O O O O Si O Si Si O O Si O O Si Si Si O O O Si O Si O O O Si Si Si Si O O O O O O O O O O O Si Si O O Si O O Si O O O O O O O Hf Hf O O Hf O O O Hf O O Hf O Hf O O Hf O Hf O O Hf Hf O O Hf O O Hf O O O O Hf Hf Hf O O O O O Hf O Hf O O O O O O O O Hf Hf O O O Hf Hf Hf O O O O O O Hf Hf O O O Te Te Te Te O Ga O O O Ga O Te O O O O O O O O Te", "tags": "00010100001101010001111001111001111101100101001000011001000111011110001111212111112121212121211111221211212122221112212222211211122122121222122211111111111111111111111", "positions_angstrom": [[9.522, 5.212, 6.605], [1.116, 10.161, 7.815], [8.882, 2.516, 6.598], [2.352, 7.626, 12.812], [2.77, 6.05, 5.772], [4.845, 1.514, 13.673], [8.828, 3.955, 5.821], [6.67, 3.954, 9.171], [2.35, 8.626, 5.89], [1.227, 9.735, 6.225], [8.927, 9.209, 10.663], [7.621, 7.6, 14.536], [7.623, 1.512, 6.331], [4.622, 8.23, 10.3], [9.323, 7.994, 6.544], [2.614, 5.035, 9.268], [2.025, 3.406, 5.51], [4.542, 7.228, 9.055], [2.175, 1.933, 7.56], [3.043, 2.467, 10.478], [8.603, 1.243, 10.63], [0.449, 1.453, 9.654], [2.922, 1.992, 12.025], [5.944, 7.46, 8.236], [6.15, 8.318, 6.856], [4.324, 10.217, 11.83], [9.519, 9.453, 12.163], [0.16, 7.15, 9.375], [2.883, 0.976, 9.753], [8.635, 5.38, 7.972], [1.447, 2.0, 6.103], [6.502, 10.053, 10.369], [6.26, 2.219, 11.186], [7.068, 8.91, 13.774], [9.447, 5.489, 11.328], [10.156, 1.48, 11.054], [1.71, 0.561, 5.382], [4.351, 3.063, 9.792], [6.17, 8.468, 12.474], [3.375, 7.465, 6.34], [9.518, 6.581, 5.762], [3.675, 0.8, 12.804], [7.717, 8.217, 6.437], [3.966, 5.848, 9.735], [3.365, 7.484, 7.966], [2.111, 4.739, 6.486], [0.958, 7.37, 12.006], [8.258, 4.146, 8.947], [6.875, 0.624, 7.497], [3.033, 4.495, 7.781], [9.944, 7.774, 8.05], [6.24, 9.84, 14.756], [-0.062, 2.732, 12.072], [5.924, 9.937, 6.949], [8.842, 2.826, 8.196], [9.362, 6.666, 10.224], [4.935, 7.755, 5.885], [0.576, 4.932, 6.984], [10.242, 9.147, 5.856], [1.004, 8.036, 10.501], [8.025, 10.364, 9.971], [5.871, 2.64, 9.673], [5.98, 1.523, 8.489], [1.28, 5.983, 9.15], [5.44, 9.225, 11.244], [9.046, 4.213, 10.38], [8.335, 9.807, 13.206], [1.67, 0.915, 8.713], [10.326, 1.927, 6.226], [8.086, 10.448, 8.342], [2.104, 3.775, 10.2], [0.457, 5.802, 11.981], [3.05, 9.471, 18.843], [0.047, 0.202, 12.019], [1.046, 5.01, 24.11], [0.973, 5.293, 18.572], [8.051, 6.455, 22.58], [1.617, 8.413, 15.485], [8.245, 9.121, 19.859], [1.147, 10.663, 18.782], [2.652, 10.436, 13.775], [2.938, 4.012, 18.262], [6.294, 2.619, 22.104], [9.785, 2.752, 19.956], [1.039, 2.566, 24.047], [6.714, 5.02, 14.419], [2.795, 3.862, 23.686], [2.771, 6.536, 18.538], [6.296, 3.869, 23.69], [0.016, 8.928, 18.042], [4.549, 10.26, 24.107], [2.81, 2.801, 20.0], [9.793, 7.862, 22.089], [2.646, 7.911, 19.988], [1.123, 1.459, 20.462], [0.968, 9.191, 20.261], [8.128, 5.299, 18.575], [4.475, 0.372, 18.421], [6.299, 10.589, 22.293], [8.052, 10.267, 24.104], [7.829, 10.741, 18.736], [2.799, 5.333, 22.295], [1.457, 5.051, 16.532], [6.48, 7.922, 19.984], [9.796, 10.588, 22.283], [4.539, 4.122, 20.21], [2.794, 2.612, 22.099], [8.006, 3.923, 20.104], [4.549, 1.203, 22.584], [9.799, 9.116, 23.673], [1.047, 1.2, 22.572], [9.788, 2.616, 22.093], [6.276, 2.606, 15.499], [4.529, 1.484, 20.379], [8.117, 6.65, 20.411], [8.047, 2.574, 24.056], [4.549, 6.451, 22.583], [6.196, 4.124, 18.236], [2.8, 9.114, 23.677], [6.309, 7.867, 22.098], [2.802, 7.86, 22.094], [2.801, 10.585, 22.286], [4.543, 5.012, 24.115], [5.938, 9.542, 18.985], [2.69, 1.493, 18.454], [1.048, 7.819, 24.042], [7.908, 1.45, 20.462], [9.879, 7.939, 19.901], [6.254, 2.853, 19.943], [8.059, 7.823, 24.055], [6.298, 5.34, 22.301], [9.815, 4.004, 18.347], [8.047, 1.207, 22.578], [1.048, 6.446, 22.576], [4.584, 5.474, 18.688], [4.542, 2.569, 24.06], [1.097, 3.952, 20.1], [4.554, 7.82, 24.053], [8.048, 5.017, 24.111], [9.798, 5.333, 22.29], [4.561, 6.993, 20.373], [6.304, 9.117, 23.683], [9.794, 3.863, 23.682], [1.05, 10.26, 24.097], [9.753, 1.107, 18.804], [9.224, 3.671, 14.424], [10.08, 9.517, 16.266], [0.065, 2.484, 14.023], [2.852, 3.864, 16.242], [8.437, 5.786, 14.494], [0.745, 0.42, 16.668], [5.617, 0.935, 15.323], [1.632, 3.392, 14.418], [6.291, 1.519, 18.395], [10.288, 8.189, 12.797], [6.302, 4.284, 16.184], [8.409, 10.224, 16.887], [6.177, 3.172, 12.964], [6.325, 6.622, 18.509], [4.394, 0.39, 16.515], [4.751, 4.181, 12.666], [9.811, 6.515, 18.429], [8.347, 5.594, 12.498], [4.459, 5.046, 16.465], [7.868, 5.256, 16.588], [1.016, 6.622, 20.394], [3.0, 8.608, 14.35]]}, "run_times": ["melt and quench of 2 cells with the learned potential PET-MAD, 64 runs (167 atoms): 2,304 to 5,700 s each on 4 vCPUs (AMD EPYC, Intel Xeon).", "r²SCAN relaxation, 128 runs (167 atoms): 124 to 1,288 s each on 16 vCPUs (AMD EPYC, Intel Xeon).", "HSE06 single point, 3 runs (167 atoms): 437 to 602 s each on 16 vCPUs (AMD EPYC)."]}